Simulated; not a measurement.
{"formula": "La4BiAsTe2", "space_group": "P2/m", "property": "relaxed structure and formation energy", "method": {"name": "r²SCAN+rVV10", "program": "dft"}, "notes": ["A learned potential took the relaxation's first steps, and DFT finished it. No distortion of lower symmetry was looked for, except any that an order of spins or orbitals brings, so the crystal may be unstable against one.", "The values with spin–orbit coupling rest on a further run, with no atom moved. All the others leave it out.", "The hull is built from a list of measured and predicted phases of these elements, in the same method. Most of those were relaxed by a learned potential and then loosely by DFT, which in a few left the potential's cell as it was.", "Without spin–orbit coupling, which lowers free atoms of Tl, Pb, Bi and Po, the cohesive energy is too high.", "The states at the Fermi level are averaged over about 0.1 eV.", "A label such as La1 counts that element's sites, in the structure's order.", "The formation energy is relative to double hcp La, rhombohedral Bi, grey As and trigonal Te.", "Our list of phases has no other structure of this formula, so none was compared."], "structure": {"cell": {"a": 7.891, "b": 4.526, "c": 7.91, "beta": 109.16}, "sites": [["La", "2m", 0.2303, 0, 0.7307], ["La", "2n", 0.239, 0.5, 0.2598], ["Bi", "1a", 0, 0, 0], ["As", "1f", 0, 0.5, 0.5], ["Te", "1e", 0.5, 0.5, 0], ["Te", "1g", 0.5, 0, 0.5]], "relaxed_in": "r²SCAN+rVV10", "before_relaxation": {"source": "a calculated one from the Alexandria database", "space_group": "P2/m", "cell": {"a": 7.908, "b": 4.549, "c": 7.933, "beta": 109.3}, "sites": [["La", "2m", 0.2308, 0, 0.7307], ["La", "2n", 0.24, 0.5, 0.2607], ["Bi", "1a", 0, 0, 0], ["As", "1f", 0, 0.5, 0.5], ["Te", "1e", 0.5, 0.5, 0], ["Te", "1g", 0.5, 0, 0.5]]}}, "values": {"formation_energy_eV_per_atom": -1.732, "energy_above_hull_meV_per_atom": 20, "cohesive_energy_eV_per_atom": 5.17, "band_gap_eV": 0.0, "states_at_fermi_level_per_eV_per_atom": 0.47, "unenhanced_sommerfeld_coefficient_mJ_per_K2_per_mol_of_atoms": 1.1, "density_g_per_cm3": 6.81, "volume_Å3_per_atom": 33.35, "magnetic_order": "none", "formation_energy_with_spin_orbit_eV_per_atom": -1.726, "band_gap_with_spin_orbit_eV": 0.0, "states_at_fermi_level_with_spin_orbit_per_eV_per_atom": 0.47, "dimensions_of_bonding": 3, "is_polar": false, "nearest_neighbours_Å": {"La–As": 3.08, "La–Bi": 3.22, "La–Te": 3.23}, "neighbours": {"La1": "2 As at 3.09 Å, 1 Bi at 3.22 Å and 3 Te (1 at 3.23 and 2 at 3.35 Å)", "La2": "1 As at 3.08 Å, 2 Bi at 3.22 Å and 3 Te (2 at 3.23 and 1 at 3.35 Å) [LaAsTe₃, with angles of 88, 89, 92 and 180°]", "Bi": "6 La at 3.22 Å [octahedron, angles 85 to 95°]", "As": "6 La (2 at 3.08 and 4 at 3.09 Å)", "Te1": "6 La at 3.35 Å", "Te2": "6 La at 3.23 Å"}, "lowest_mixture_of_other_formulas": [{"formula": "La2AsTe", "space_group": "R-3m", "share_of_atoms": 0.5, "formation_energy_eV_per_atom": -1.906, "structure_is_from": "Alexandria"}, {"formula": "La2BiTe", "space_group": "I4_1/amd", "share_of_atoms": 0.5, "formation_energy_eV_per_atom": -1.598, "structure_is_from": "Alexandria"}], "energy_above_that_mixture_meV_per_atom": 20}, "notes_on_the_results": {"notes": ["Through its 2 As and 3 Te, La1 shares edges with 8 La, and corners with 9 La (La–As/Te–La 90 to 180°). Through its 1 As and 3 Te, La2 shares edges with 5 La, and corners with 10 La (La–As/Te–La 89 to 180°). That count leaves out Bi.", "No lower state came from starting with parallel spins."], "on_the_method": {"known_error": "On compounds with a large volume per atom in our tests, it missed measured formation enthalpies by 0.06 eV per atom and volumes by 1.7% on average. Its competing phases and elements may have used any of our builds. Put on one zero, their energies agreed within 0.13 meV per atom in nine of ten, but about one magnetic run in fifty ended in another state."}}, "run_times": {"relaxation_and_ground_state": ["The learned potential PET-MAD, first guess at the structure, which DFT may not use (8 atoms): 13 s on 4 vCPUs (AMD EPYC).", "r²SCAN+rVV10 single point, 2 runs (8 atoms): 14 s (120 k-points, light settings) and 17 s (32 k-points, spin-polarised) on 4 vCPUs (AMD EPYC).", "r²SCAN+rVV10 single point, 3 runs (8 atoms): from 10 s to 13 s (both of those: 120 k-points, spin-polarised, light settings) on 16 vCPUs (AMD EPYC), summing to 35 s.", "r²SCAN+rVV10 relaxation (8 atoms, 128 k-points, 4 steps): 13 s on 16 vCPUs (AMD EPYC).", "r²SCAN+rVV10 single point with band energies (8 atoms, 168 k-points, bands at 261 k-points): 15 s on 16 vCPUs (AMD EPYC).", "r²SCAN+rVV10 single point with density of states (8 atoms, 80 k-points, 640-point k-mesh for the density of states): 12 s on 16 vCPUs (AMD EPYC).", "r²SCAN+rVV10+SOC single point with density of states (8 atoms, 80 k-points, 640-point k-mesh for the density of states): 49 s on 16 vCPUs (AMD EPYC).", "Together these used 36 vCPU-minutes."]}}